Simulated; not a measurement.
{"material": "amorphous Si₇₃La₂₇ oxide", "nominal_atomic_percent": {"La": 9.42, "O": 65.1, "Si": 25.48}, "how_its_cells_were_made": "The learned potential PET-MAD-S 1.6 cooled 6 melts of about 102 atoms (starting temperature 3300 to 4100 K) at 73 to 90 K/ps, with its pressure corrected to DFT's, to 45% of their starting temperature, and then to 300 K in a few ps. VASP, in r²SCAN+rVV10 without spin, then relaxed each glass's atoms and volume at 0 K. Springs kept the hot anions from pairing. So fast a quench leaves more disorder than a real glass has, and the composition may really crystallise or unmix.", "cell": "Number 3 of 6. One cell's values scatter about the glass's.", "atoms_in_the_cell": {"La": 10, "O": 67, "Si": 26}, "structure": {"method": "A learned potential's quench, last relaxed in r²SCAN+rVV10 by our DFT code.", "cubic_cell_side_angstrom": 11.471, "positions_angstrom": {"La": [[10.36, 5.66, 0.36], [7.49, 8.79, 10.34], [0.3, 9.04, 0.07], [1.73, 1.37, 0.07], [4.61, 3.26, 9.63], [5.95, 5.36, 1.65], [3.57, 10.2, 9.52], [9.24, 0.19, 3.31], [3.64, 5.52, 5.38], [9.13, 6.45, 7.44]], "O": [[2.24, 8.44, 1.9], [0.78, 11.26, 6.97], [3.29, 1.77, 2.67], [5.8, 1.75, 3.72], [0.44, 4.15, 3.67], [7.52, 9.64, 1.63], [11.38, 11.36, 11.29], [1.19, 2.23, 7.75], [3.35, 5.44, 9.97], [2.35, 7.06, 8.22], [10.99, 7.17, 8.37], [0.75, 1.63, 2.62], [8.64, 6.07, 9.9], [9.46, 10.02, 10.04], [5.04, 3.26, 1.48], [4.61, 9.66, 1.82], [10.74, 0.74, 8.92], [7.28, 7.79, 8.03], [8.33, 10.04, 4.56], [8.55, 1.82, 4.8], [1.85, 1.01, 4.92], [6.67, 3.47, 5.96], [11.33, 6.22, 5.39], [6.09, 8.73, 3.61], [1.08, 4.63, 8.62], [5.4, 0.64, 1.46], [5.3, 7.65, 6.01], [2.23, 3.36, 10.57], [0.07, 3.55, 1.0], [2.37, 10.88, 2.85], [0.21, 6.94, 1.83], [9.21, 7.9, 0.44], [8.5, 3.51, 10.51], [4.12, 1.05, 10.66], [5.9, 10.55, 10.77], [10.01, 8.29, 5.65], [6.13, 7.63, 1.04], [9.06, 0.98, 10.94], [6.13, 2.27, 8.24], [8.45, 4.88, 1.59], [10.14, 9.93, 1.79], [9.86, 2.92, 2.92], [7.24, 3.86, 3.47], [6.55, 1.72, 10.83], [1.15, 9.08, 9.31], [0.91, 5.92, 10.84], [4.66, 3.87, 4.39], [5.16, 9.34, 8.08], [7.99, 2.27, 1.43], [2.37, 6.35, 3.62], [9.0, 7.9, 3.11], [5.6, 6.22, 3.9], [8.73, 2.5, 7.3], [10.04, 4.08, 5.69], [7.71, 7.42, 5.23], [3.39, 3.85, 7.53], [2.49, 10.4, 0.32], [0.69, 8.32, 3.99], [11.13, 11.04, 4.45], [6.25, 4.86, 10.62], [3.8, 8.05, 10.3], [4.91, 6.65, 8.28], [10.96, 1.76, 5.86], [1.34, 4.24, 6.04], [0.99, 8.37, 6.6], [7.48, 4.54, 8.22], [1.87, 0.41, 9.36]], "Si": [[7.21, 3.07, 7.44], [0.03, 4.63, 5.16], [7.66, 4.79, 9.87], [3.01, 9.85, 1.74], [8.04, 2.14, 11.27], [1.39, 7.37, 2.85], [8.77, 8.53, 4.6], [6.1, 3.18, 4.48], [6.04, 8.92, 2.0], [9.0, 8.82, 1.76], [0.4, 0.44, 5.53], [3.61, 6.88, 9.26], [0.09, 7.86, 5.39], [1.79, 4.85, 10.09], [4.91, 1.92, 2.35], [10.14, 11.46, 10.24], [6.17, 7.49, 4.64], [0.77, 0.76, 8.27], [5.71, 7.93, 7.6], [2.09, 0.92, 3.34], [9.51, 2.47, 5.88], [8.42, 3.51, 2.41], [11.44, 3.11, 2.51], [0.94, 7.93, 8.2], [5.52, 0.54, 11.32], [1.8, 3.68, 7.52]]}}, "density": {"method": "The volume that VASP's r²SCAN+rVV10 gave after the learned potential's quench.", "known_error": "It was 4% from the measured density (root mean square) in 45 oxide glasses and dense films.", "g_per_cm3": 3.51}, "thermal_conductivity": {"method": "Calculated by the harmonic theory of Allen and Feldman, in r²SCAN+rVV10 without spin, by our plane-wave PAW DFT code. That relaxed the cell's atoms again at its volume, to 0.003 eV/Å, and found its force constants by perturbation theory, at 500 eV and Γ. They were interpolated to 4×4×4 wavevectors, with the long-ranged forces of the Born charges. A mode's diffusivity sums its couplings to the others by the heat flux, and we gave that sum's delta function a Gaussian's standard deviation of 1.3 meV, which is four spacings of the lower half of the modes. The modes have Bose–Einstein statistics, and the structure is frozen at every temperature. Anharmonicity, the long free paths of sound waves, any electrons' heat and a film's interfaces are left out.", "known_error": "It usually reads low, and it failed its check on films. For about 55 bulk oxide glasses at room temperature, it gave a median 0.8 of the measured value, and 0.65 to 1.1 for eight in ten. About a quarter of those were measured as diffusivities, which we multiplied by our own heat capacities. For 19 oxide and nitride films the median was 0.8 too, but that range was 0.5 to 1.6, and it predicted the changes between one laboratory's films no better than assuming none. In–Zn and In–Ga–Zn oxides read 0.45 to 0.75, and no oxide of Hf or Zr could be checked. Other temperatures are nearly unchecked, and the cold values can be much lower still, as Si₃N₄'s was at 100 K.", "cautions": ["Some of these results are doubtful; see the notes after them."], "at_300_k_w_per_m_k": 0.675, "along_x_y_and_z_at_300_k_w_per_m_k": [0.745, 0.552, 0.727], "by_temperature_w_per_m_k": {"100 K": 0.367, "150 K": 0.485, "200 K": 0.568, "250 K": 0.629, "300 K": 0.675, "400 K": 0.74, "500 K": 0.781, "600 K": 0.808}, "notes_on_the_results": {"cautions": ["In this cell, some interpolated modes away from Γ are imaginary, and are left out."]}}, "dielectric_response": {"method": "Perturbation theory in r²SCAN+rVV10 by our DFT code, on a shifted 2×2×2 mesh, with the ions' part from the harmonic modes at Γ. One soft mode can dominate that part in a cell.", "known_error": "These weren't themselves checked against measurements. In 356 oxide cells both constants were a median 2% above those of a method in VASP, whose static constant erred by about 25% against measured oxides. That one was 1.6 to 1.8 times too high for five of nine films with much La or Zr, and only 0.4 to 0.6 of the four highest measured constants, those of Nb₂O₅, SrTa₂O₆, LaLuO₃ and a bismuth borate.", "electronic_dielectric_constant": 2.72, "static_dielectric_constant": 9.35, "mean_born_charges_e": {"La": 3.91, "O": -1.85, "Si": 3.25}}, "run_times": ["r²SCAN+rVV10 relaxation, perturbation theory with a field and Allen–Feldman sums in our DFT code (103 atoms): 546 s on 16 vCPUs (AMD EPYC)."]}